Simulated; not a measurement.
{"step": "CH3OH* → CH3O* + H*", "face": "Ti₅Si₃(0001)", "about": "Part of a network of reactions for the thermal atomic layer deposition of Ti5Si3 on itself. The slab was cut from the crystal at rev-vdW-DF2's lattice (a = 7.444, c = 5.105 Å), and is 7.7 Å thick, with its lowest 53% of atoms held and Si and Ti outermost. In rev-vdW-DF2 it had the lowest surface energy of 13 endings of 3 low-index faces that aren't polar, each in its smallest cell, at chemical potentials midway between those of the film's equilibria with its two neighbouring solids. It's a magnet in rev-vdW-DF2, with up to 0.3 μB on an atom, and the learned potentials that proposed its structures take no spin. In rev-vdW-DF2's tests of this slab with Cl, CO and an adatom, a finer k-mesh than the energies' moved an energy of adsorption by up to 0.005 eV (0.2%), and more held layers by 0.08 eV (3.8%), where the percentages are of those energies' mean size. The moments lie in the slab's held underside, and the calculated crystal has none. They vary by a few μB a cell with the method and the k-mesh, at little cost in energy. r²SCAN+rVV10 would make the clean slab a stronger magnet, and 10 meV an atom lower than without spin, but that state isn't used.", "method": "Plane-wave PAW DFT in our DFT code. rev-vdW-DF2 made the structures and vibrations, from starts that learned potentials proposed, and r²SCAN+rVV10, optB88-vdW and RPBE are single points on those structures. optB88-vdW is close kin to rev-vdW-DF2, so their agreement shows little, and RPBE has no dispersion, so it binds large fragments too weakly. A star marks what is adsorbed. Each fragment is alone in its cell on a clean face, where a film that grows is crowded and rough. Energies are electronic, with no zero-point energy unless they say so. The slab is Ti54Si36, with its lowest 48 atoms held, in a cell of 1.44 nm² by 25 Å, with a dipole correction. Its k-mesh is 2×2 shifted for structures and 3×3 shifted for energies, which are extrapolated from a Gaussian smearing of 0.2 eV. Each energy had a search for lower electronic states. rev-vdW-DF2's also tested for a magnet, and the other methods have spin only where it found one. Wavenumbers are with the slab held still, so by the reduced mass the stretch of a bond to one of its atoms is too low, by up to about half where that atom is much the lighter. Reactants and products are each at their lowest found, and apart, from runs that aren't among those timed here. Free molecules and solids were relaxed in rev-vdW-DF2 too, in cells and meshes of their own, and each method has one cutoff for them and the slab. Atoms count as bonded within 1.22 times the sum of their covalent radii plus 0.1 Å, and hollows of different stacking aren't told apart.", "search": "The learned potential PET-MAD began 18 scans and 40 guesses with the bonds half made, and refined the lowest, which it also tried at 24 other places. Another learned potential climbed from 32 copies of the lowest tops. DFT tried 4 of the lowest paths, and a lower one may exist. Moves between sites and conformers are taken to be faster than the step. One calculator jumped between all these structures, which is the likely cause of any warning on its trajectory's energy.", "known_errors": ["Against 15 barriers of small molecules on Ru, Rh, Ir and NiAl, derived from measurements (three are those of functionals that match molecular beams, one of them RPBE), the mean absolute error was 0.41 eV (46% of the mean size) in rev-vdW-DF2, 0.50 (55%) in r²SCAN+rVV10, 0.35 (39%) in optB88-vdW and 0.16 (18%) in RPBE. On average rev-vdW-DF2 put the 7 from the gas 0.56 eV (77%) too low, the 5 splittings on the surface 0.29 eV (31%) too low and the 3 recombinations 0.28 eV (22%) too high. In rev-vdW-DF2, 29 differences between them of over 0.2 eV (0.87 on average) were 58% off, and 86% had the right sign. So rev-vdW-DF2 missed our pass mark (0.2 eV and 25%, with differences under 50% off and 85% right in sign). RPBE met it. Trends between faces are barely tested. No measured case had a halogen, a precursor or a large ligand, or was on Mo or a silicide.", "A random 162 steps were searched again on PET-MAD alone, about three times as hard and from another seed. In rev-vdW-DF2 its top was over 0.1 eV lower (about 14% of a typical barrier) in 24, and that much higher in 11. Only 10 of the lower ones were converged saddles that lead to the products, and those were at most 0.5 eV lower.", "As a test of the program alone, VASP made r²SCAN+rVV10 single points on the same structures for 1099 steps of smaller fragments without spin. Its barriers differed from our DFT code's by a mean 0.004 eV (0.6% of their mean size), and by at most 0.03."], "outcome": "The top is a saddle that was converged on DFT's forces, with a negative curvature along its mode. DFT relaxations from its two sides gave the structures before and after it. Those could stop at 0.05 eV/Å, so either may be a shelf and no true minimum. The saddle's mode hardly changes the reacting O–H distance, so it's mainly another motion, such as a turn, a slide or an approach to the slab.", "top_above_the_reactants_eV": {"rev-vdW-DF2": 0.17, "r²SCAN+rVV10": 0.2, "optB88-vdW": 0.18, "RPBE": 0.36, "range": "0.19 eV, 84% of their mean size (0.03 eV without RPBE)"}, "top_above_the_free_molecule_eV": {"rev-vdW-DF2": -0.91, "r²SCAN+rVV10": -0.99, "optB88-vdW": -0.92, "RPBE": -0.16, "range": "0.83 eV, 111% of their mean size (0.08 eV without RPBE)", "signs": "agree"}, "reaction_energy_eV": {"rev-vdW-DF2": -2.92, "r²SCAN+rVV10": -3.02, "optB88-vdW": -2.93, "RPBE": -2.48, "range": "0.54 eV, 19% of their mean size (0.10 eV without RPBE)", "signs": "agree"}, "rates": {"about": "By transition-state theory, at kT/h over the highest in free energy of the top and the two sides, with no tunnelling, diffusion or count of equivalent paths. Where two fragments meet, a constant is per site, and is to be multiplied by both coverages. The adsorbate's atoms vibrate harmonically on a rigid slab, with imaginary modes and those under 50 cm⁻¹ raised to that, which understates the entropy of what is loosely bound.", "°C": [200, 300, 400], "forward": {"rev-vdW-DF2_zero_point_change_to_the_top_eV": -0.09, "rev-vdW-DF2_prefactor_over_the_top_at_300_°C_per_s": "2.2e+12", "log10_rate_constant_per_s": {"rev-vdW-DF2": [11.4, 11.6, 11.7], "r²SCAN+rVV10": [11.1, 11.3, 11.5], "optB88-vdW": [11.4, 11.6, 11.7], "RPBE": [9.4, 9.9, 10.3], "range": [2.0, 1.7, 1.4], "range_without_RPBE": [0.3, 0.3, 0.2]}}, "backward": {"rev-vdW-DF2_zero_point_change_to_the_top_eV": 0.03, "rev-vdW-DF2_prefactor_over_the_top_at_300_°C_per_s": "2.3e+13", "log10_rate_constant_per_s": {"rev-vdW-DF2": [-19.9, -14.1, -9.9], "r²SCAN+rVV10": [-21.3, -15.2, -10.9], "optB88-vdW": [-20.1, -14.2, -10.1], "RPBE": [-17.3, -11.9, -8.1], "range": [4.0, 3.3, 2.8], "range_without_RPBE": [1.4, 1.1, 1.0]}}, "from_the_gas": {"about": "Of an ideal gas that is trapped at every collision, and then either leaves or takes this step, on 15 sites a nm².", "collisions_per_site_and_s_at_10_Pa": [14000.0, 13000.0, 12000.0], "log10_chance_per_collision": {"rev-vdW-DF2": [0.0, 0.0, 0.0], "r²SCAN+rVV10": [0.0, 0.0, 0.0], "optB88-vdW": [0.0, 0.0, 0.0], "RPBE": [-2.0, -2.2, -2.3], "range": [2.0, 2.2, 2.3], "range_without_RPBE": [0.0, 0.0, 0.0]}}}, "in_rev-vdW-DF2": {"apart": {"CH3OH*": "O to 1 Ti", "CH3O*": "O to 3 Ti", "H*": "H to 3 Ti"}, "along_the_path": {"before": {"eV_against_the_top_on_the_structures_mesh": -0.03, "parting_O5–H6_Å": 0.99, "bonded": "O to 2 Ti"}, "top": {"eV_against_the_top_on_the_structures_mesh": 0.0, "parting_O5–H6_Å": 1.03, "bonded": "O to 2 Ti"}, "after": {"eV_against_the_top_on_the_structures_mesh": -1.81, "parting_O5–H6_Å": 2.39, "bonded": "O to 3 Ti; H to 1 Si and 1 Ti"}}, "at_the_top": {"bonds_to_the_slab_Å": {"O5–Ti(s)": [2.32, 2.39]}, "own_bonds_Å": {"C1–H2": 1.1, "C1–H3": 1.1, "C1–H4": 1.1, "C1–O5": 1.47, "O5–H6": 1.03}, "bader_charge_e": -0.18, "bader_charges_e": {"C1": 0.4, "H2": 0.03, "H3": 0.05, "H4": 0.05, "O5": -1.2, "H6": 0.49}, "work_function_eV": {"clean": 4.54, "with_it": 3.96}, "d_band_centre_of_the_bonded_atoms_when_clean_eV": 0.95, "moment_of_the_cell_μB": {"clean": 2.07, "with_it": 4.02}, "largest_move_of_a_slab_atom_Å": 0.09, "wavenumbers_cm-1": "59i 80 99 108 185 220 624 892 898 1121 1148 1397 1422 1437 2557 2933 3016 3053", "structure_Å": "C1 0.00 0.00 2.66; H2 0.54 -0.94 2.47; H3 0.54 0.58 3.43; H4 -1.04 -0.19 2.96; O5 0.00 0.76 1.41; H6 -0.07 1.78 1.53; Ti(s) -1.67 1.36 -0.19; Ti(s) 1.58 1.36 -0.18"}}, "notes": ["No barrier was sought between the gas and its adsorbed state."], "doubts": ["Some of these results are doubtful; see the notes after them."], "notes_on_the_results": {"doubts": ["CH3OH* has no spin in r²SCAN+rVV10, which would make the slab a stronger magnet. Its energy includes rev-vdW-DF2's change with spin less the clean slab's, of -0.01 eV.", "CH3OH* had the program's warning on its electronic state: unconfirmed state.", "CH3O* has no spin in r²SCAN+rVV10, which would make the slab a stronger magnet. Its energy includes rev-vdW-DF2's change with spin less the clean slab's, of -0.04 eV.", "CH3O* had the program's warning on its electronic state: unconfirmed state.", "H* has no spin in r²SCAN+rVV10, which would make the slab a stronger magnet. Its energy includes rev-vdW-DF2's change with spin less the clean slab's, of -0.03 eV.", "H* had the program's warning on its electronic state: changed order, unconfirmed state.", "The top has no spin in r²SCAN+rVV10, which would make the slab a stronger magnet. Its energy includes rev-vdW-DF2's change with spin less the clean slab's, of -0.04 eV.", "The top had the program's warning on its electronic state: unconfirmed state."]}, "run_times": ["a search for a fragment's poses with the learned potential PET-MAD (96 atoms): 261 s on 16 vCPUs (AMD EPYC).", "a search for a step's saddles with the learned potential PET-MAD (96 atoms): 1,598 s on 16 vCPUs (AMD EPYC).", "rev-vdW-DF2 search for a saddle and its ends in our DFT code, with the learned potential PET-MAD choosing the steps, 2 runs (96 atoms): 1,549 to 2,344 s each on 16 vCPUs (AMD EPYC).", "rev-vdW-DF2 relaxation of a slab in our DFT code (90 atoms): 360 s on 16 vCPUs (AMD EPYC).", "rev-vdW-DF2 single point on a slab in our DFT code, with a search for lower electronic states, 5 runs (90 to 96 atoms): 38 to 9,352 s each on 16 vCPUs (AMD EPYC, Intel Xeon).", "r²SCAN+rVV10 single point on a slab in our DFT code, with a search for lower electronic states, 2 runs (90 to 96 atoms): 229 to 334 s each on 16 vCPUs (AMD EPYC, Intel Xeon).", "optB88-vdW single point on a slab in our DFT code, with a search for lower electronic states, 2 runs (90 to 96 atoms): 750 to 889 s each on 16 vCPUs (AMD EPYC).", "RPBE single point on a slab in our DFT code, with a search for lower electronic states, 2 runs (90 to 96 atoms): 506 to 1,175 s each on 16 vCPUs (AMD EPYC, Intel Xeon).", "searches for saddles and their ends with a learned potential, and not DFT (96 atoms): 31 s on one shared H100.", "rev-vdW-DF2 force constants of an adsorbate by finite differences in our DFT code (96 atoms): 1,467 s on 16 vCPUs (AMD EPYC)."]}